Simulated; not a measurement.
{"formula": "La4AsN2", "space_group": "Cmcm", "property": "plasma frequency and Fermi velocity", "method": {"name": "r²SCAN", "program": "The DFT code and BoltzTraP2 26.3.1", "known_error": "In our tests on 28 metals, its plasma frequencies missed the measured ones by 13% in the median and were mostly too high, most of all in the magnets Fe and FeSn, at 1.7 and 2.6 times the measured."}, "notes": ["BoltzTraP2 interpolated the bands from 795 irreducible k-points. The sums over the Fermi surface are at 300 K, without spin–orbit coupling. The plasma frequency is Drude's, unscreened. All electrons are taken to have one mean free path λ, which isn't calculated. Correlations that make electrons heavier are left out.", "These are the figures of the magnetic order that is given, and can change much with that order."], "caution": "The crystal's structure or ground state is in some doubt; see the notes after the results.", "values": {"plasma_frequency_eV": 2.38, "rms_fermi_velocity_1e5_m_per_s": 3.22, "resistivity_times_mean_free_path_1e-16_ohm_m2": 29.6, "lowest_plasma_frequency_eV": 1.63, "highest_plasma_frequency_eV": 3.12, "resistivity_times_mean_free_path_along_best_axis_1e-16_ohm_m2": 18.6, "resistivity_times_mean_free_path_along_worst_axis_1e-16_ohm_m2": 56.4, "spin_polarisation_of_current_percent": -30}, "structure": {"cell": {"a": 4.002, "b": 12.695, "c": 12.694}, "sites": [["La", "4a", 0, 0, 0], ["La", "4c", 0, 0.4242, 0.25], ["La", "8f", 0, 0.2707, 0.6093], ["As", "4c", 0, 0.099, 0.25], ["N", "8f", 0, 0.3574, 0.0588]], "relaxed_in": "r²SCAN", "starting_structure": "a calculated one from the Alexandria database"}, "ground_state": {"method": "r²SCAN", "program": "dft", "energy_above_hull_meV_per_atom": 61, "magnetic_order": "ferromagnetic", "kind_of_order_is_decided_in_this_method": false}, "notes_on_the_results": {"notes": ["The plasma frequency is 3.12 eV along b, 2.16 along a and 1.63 along c, with a root mean square of 2.38.", "The resistivity times λ is 18.6 × 10⁻¹⁶ Ω m² along b, 33.6 along a and 56.4 along c, with a harmonic mean of 29.6.", "The mean plasma frequency is 1.41 eV for the majority spin and 1.92 eV for the minority spin, which add in squares. In these sums the two spins have 0.19 and 0.29 states per eV and atom, with root-mean-square velocities of 3.02 and 3.35 × 10⁵ m/s. With one relaxation time, the current's spin polarisation is 30%, in favour of the minority spin.", "The remaining notes are on the crystal's structure and ground state.", "The magnetic order is undecided, since no order with opposed spins was tried. DFT often gives a metal weak moments that the real one lacks, so this one's may not be real."]}, "run_times": {"this_property": ["r²SCAN single point with band energies, 8 runs (14 atoms, 288 k-points, spin-polarised): from 55 s (bands at 54 k-points) to 1.7 min (bands at 320 k-points) on 16 vCPUs (AMD EPYC), summing to 11 min.", "BoltzTraP2, band interpolation and Boltzmann transport, 4 runs (14 atoms, 14 bands): from 4 s (54 irreducible k-points) to 7 s (795 irreducible k-points) on 4 vCPUs (AMD EPYC), summing to 19 s.", "Together these used 2.9 vCPU-hours."]}}